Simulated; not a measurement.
{"formula": "Na5Hf2F13", "space_group": "C2/m", "property": "point defect", "of": {"defect": "Na on Hf's site"}, "method": {"name": "r²SCAN supercell at one k-point, searched from several starting structures in PBEsol, relaxed in VASP, given its energies by single points in our DFT code, corrected for its size, and set against HSE06's band edges", "program": "VASP 6.6.1 for the supercells' structures, with our DFT code for their energies, our DFT code for the band edges and the permittivity, and pydefect 0.10.1 for the correction", "known_error": "This sort of defect wasn't checked systematically, but donors' levels deeper than 0.1 eV were 0.4 eV from measured ones on average, and anion vacancies' 0.6 eV; formation energies were 0.5 eV off for Schottky and Frenkel pairs, nearly all in halides, and a like calculation of neutral oxygen vacancies was 0.8 eV off. All those tests but the oxygen vacancies' had VASP's energies for the supercells, and not our DFT code's. The cells weren't relaxed again in our DFT code, which would usually change the energies only slightly. A capture's relaxation and emission peak are more sensitive to that."}, "notes": ["Charges from +1 to −3 were calculated, in a supercell of 60 atoms whose images lie 9.9 Å apart. There, at one mean-value k-point, away from Γ, VASP relaxed 21 defect structures with PBEsol, and then, with r²SCAN, the best at each charge that the defect held. A relaxation stops, often at its first step in the second functional, once it is predicted to gain under 4 meV more in the first or 8 meV in the second, and that gain is counted. One that runs out of steps may have up to 50 meV left. The size correction (after Kumagai and Oba) uses a static permittivity of 5.8 to 6.8 by axis.", "The remaining notes are on the crystal's structure and ground state.", "The gap of a halide in r²SCAN is typically 25 to 35% too narrow, by our tests."], "caution": "Some of these results are doubtful; see the notes after them.", "values": {"host_band_gap_eV": 9.02, "stable_charges": [0, -1, -2, -3], "transition_levels": [{"charges": "0/-1", "above_valence_band_eV": 2.74, "below_conduction_band_eV": 6.28}, {"charges": "-1/-2", "above_valence_band_eV": 3.25, "below_conduction_band_eV": 5.77}, {"charges": "-2/-3", "above_valence_band_eV": 4.2, "below_conduction_band_eV": 4.82}], "formation_energy_with_fermi_level_at_valence_band_top_eV": {"+1": null, "0": 4.2, "-1": null, "-2": 10.2, "-3": 14.4}, "formation_energy_with_fermi_level_in_mid_gap_eV": 0.86, "growth_for_these_energies": {"favours_the_defect": "most", "chemical_potentials_from_elements_at_0_K_eV": {"Na": -4.81, "Hf": -16.94}, "in_equilibrium_with": ["F₂ gas at 1000 K and 1 bar", "solid NaF from the Materials Project"]}, "opposite_growth": {"chemical_potentials_from_elements_at_0_K_eV": {"Na": -1.02, "Hf": 0.0}, "in_equilibrium_with": ["elemental Hf", "solid Na₇Hf₆F₃₁ (structure by analogy)"], "adds_to_formation_energy_eV": 13.14}, "unpaired_electrons": {"0": 3, "-1": null, "-2": 1, "-3": 0}, "capture_of_a_carrier": {"charge_before": -2, "captures": "electron", "zero_phonon_line_eV": 4.82, "relaxation_energy_eV": null, "mean_phonon_energy_meV": null, "huang_rhys_factor": null, "classical_barrier_to_nonradiative_capture_eV": null, "emission_peak_if_radiative_eV": null, "emission_width_at_300_K_eV": null}}, "structure": {"cell": {"a": 11.526, "b": 5.476, "c": 8.376, "beta": 97.25}, "sites": [["Na", "2a", 0, 0, 0], ["Na", "4i", 0.164, 0, 0.4278], ["Na", "4i", 0.2777, 0, 0.8456], ["Hf", "4i", 0.4268, 0, 0.2558], ["F", "2d", 0, 0.5, 0.5], ["F", "8j", 0.0619, 0.2618, 0.2498], ["F", "8j", 0.1337, 0.2741, 0.9303], ["F", "8j", 0.1814, 0.2624, 0.6429]], "relaxed_in": "r²SCAN", "starting_structure": "a measured one from the Crystallography Open Database"}, "ground_state": {"method": "r²SCAN", "program": "our DFT code", "energy_above_hull_meV_per_atom": 0, "magnetic_order": "none"}, "notes_on_the_results": {"notes": ["Aligned by the mean electrostatic potential, HSE06's valence-band top lies 1.06 eV below r²SCAN's, and its conduction-band bottom 0.36 eV above r²SCAN's, whose gap is 7.60 eV with the supercell's settings. These values leave out spin–orbit coupling, which hardly changes the ground state's gap. Unless it is said below, a deep level stays put while those edges move, so its depth changes by that edge's shift.", "The formation energies and levels are from single points in our DFT code with r²SCAN, at the same k-point, on the structures that VASP relaxed: the perfect cell's and the defect's at charges of +1, 0, −1, −2 and −3. The elements' energies are our DFT code's too, as the chemical potentials are. The structures, the spins, the orbitals that decide which states count and the relaxation that follows a capture are VASP's. So are r²SCAN's own gap and band edges above, and the energy by which the perfect crystal traps a carrier, which therefore compares only roughly with the energies here.", "It isn't known whether the defect can turn positive.", "At a charge of −3, it has 7 F at 2.31 to 2.46 Å, where Hf had 7 F at 2.04 to 2.11 Å. At a charge of −2, with one unpaired electron and 97% of the atoms' spin on six F, it has 7 F at 2.27 to 2.41 Å, where Hf had 7 F at 2.04 to 2.11 Å, and one F atom has moved 0.8 Å off its site. At a charge of −1, with two unpaired electrons and 97% of the atoms' spin on six F, it has 7 F at 2.16 to 2.30 Å, where Hf had 7 F at 2.04 to 2.11 Å, and lies 0.3 Å off the site. At a charge of 0, with three unpaired electrons and 98% of the atoms' spin on six F, it has 7 F at 2.17 to 2.27 Å, where Hf had 7 F at 2.04 to 2.11 Å, and lies 0.4 Å off the site, and one F atom has moved 1.1 Å off its site.", "At a charge of −2 the defect can capture an electron from the conduction-band bottom, which frees 4.82 eV. The energy that the atoms then give to phonons is too sensitive to the small forces that were left on the initial structure, so it isn't given, and nor is what follows from it. Any error in HSE06's gap passes into these energies. The electron is taken from its band's edge, though by this method it first traps itself in this crystal, by 1.27 eV, which would lower the zero-phonon line by as much.", "Not every starting structure settled in the search for a distortion that traps a hole at a charge of −3, so a lower state at a charge of −2 may have been missed.", "These further numbers aren't settled. At a charge of −2 the search for a trapped hole found one that is bound by 5.87 eV, but without the hole that structure relaxes in PBEsol to 0.12 eV below the counted one at −3. The distortion that traps the hole costs 2.41 eV, so that its light would peak at 0.74 eV.", "F₂ is taken as no richer than at 1000 K and 1 bar, and all else is at 0 K. With the Fermi level near enough to the conduction-band bottom its energy is below zero, so it would form until it had pushed the Fermi level back.", "At a charge of +1, where it isn't stable, the last carriers may be the band's own, which only so small a cell holds near the defect. The size correction reaches 3.7 eV, so the energy at a charge of −2 and −3 is less sure. Each charge's spin was chosen at a k-point that splits degenerate levels, and in PBEsol unless another came close there, so a higher one may be the true one. Only the nearest neighbours are listed, so longer bonds may be left out. HSE06 often makes so wide a gap too narrow, by a few tenths of an eV or, in the widest, by over 2 eV, so levels may lie further from one edge or both than is given, and one just inside the true gap may be missed. The edges' error also passes into the formation energies of charged states, and of those with a shallow or localised carrier.", "With two or more holes, this defect may have a lower structure than the search found, since the atoms around it can then bond or move in more ways than were tried. So the values that this is likeliest to change aren't given, and the others are for the structures that were found."]}, "run_times": {"this_property": ["Our DFT code, r²SCAN single point (20 atoms, 36 k-points): 10 s on 4 vCPUs (Intel Xeon).", "Our DFT code, HSE06 single point with band energies (20 atoms, 30 k-points, bands at 2 k-points): 86 s on 16 vCPUs (Intel Xeon).", "Our DFT code, r²SCAN single point with band energies (20 atoms, 72 k-points, bands at 4 k-points): 13 s on 4 vCPUs (Intel Xeon).", "Our DFT code, r²SCAN DFPT Γ-point phonons, permittivity and Born charges with their ground state (20 atoms, 36 k-points, further k-points of its own for the field's response): 45 s on 16 vCPUs (Intel Xeon).", "pydefect, finite-size charge corrections, 31 runs: 1 to 3 s each on 4 vCPUs (AMD EPYC), summing to 69 s.", "Our DFT code, r²SCAN single point, 6 runs (60 atoms, 1 k-point): from 9 s (charged cell) to 41 s (spin-polarised, charged cell) on 4 vCPUs (Intel Xeon), summing to 2.8 min.", "Its runs, timed or not, include those on the perfect crystal, and any on an element, but not those behind its hull of competing phases."]}}